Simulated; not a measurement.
{"material": "amorphous Ge₄₀Sb₂₆Se₂₀Te₁₄", "family": "selector and phase-change alloys", "design": {"base": "Ge", "second": "Te", "second_percent": 14, "third": "Se", "third_percent": 20, "fourth": "Sb", "fourth_percent": 26}, "nominal_atomic_percent": {"Ge": 40.0, "Sb": 26.0, "Se": 20.0, "Te": 14.0}, "method": "One cell of this glass, which learned potentials quenched from the melt and DFT then relaxed. One cell's values scatter about the glass's. The melts were cooled under a load, which was chosen to bring six trial glasses near their measured densities. So fast a quench leaves more disorder than a real glass has, and the composition may really crystallise or unmix. The cells were relaxed in r²SCAN+rVV10 at one k-point, without spin, first by VASP and then more tightly by our DFT code, which moved this cell's atoms by up to 0.05 Å. The density, the neighbours, the spectrum and HSE06's levels are our DFT code's, of the cells as it left them. The moduli, the formation energy and any dielectric constant are VASP's, of the cells as VASP had left them. A cell counts as relaxed if no force is over 0.15 eV/Å. A learned potential proposes how the ions follow a strain or a field, and directions in which it slides are pinned. That can leave one cell's modulus a fifth too high. The moduli are Voigt's averages, an upper bound. Neighbours are counted within 0.4 Å of the sum of their covalent radii but not across four-membered rings, and their means are over the atoms. The mean bond length averages each kind of bond's median. The formation energy is from the elements' crystals and molecules, whose runs had their own cutoff and k-meshes, with no correction. The electrons' responses are plain r²SCAN's. The spectrum is our DFT code's, of independent electrons on a 2×2×2 mesh, with the empty bands raised by HSE06's shift. Tauc's line is fitted where α is 100,000 to 400,000 per cm. The index is at 1550 nm, from that spectrum alone. The index leaves out the defects' absorption, below the Tauc gap or under 0.25 eV in r²SCAN. A nearly gapless cell's index can be a fifth from the others'. In plain r²SCAN this cell's gap is 0.27 eV at Γ, but 0.02 eV on the spectrum's mesh, so a gap at Γ overstates its band gap.", "check_against_measurements": {"summary": "Against measurements on chalcogenide films and glasses, this method's mean error, and its root-mean-square error in a change, were: density 3% low and 4% (32 cases, and 1 with no value); Young's modulus 14% low and 20% (32 cases); index 7% high and 11% (18 cases); dielectric constant κ 4% high and 24% (8 cases, and 2 with no value); Tauc gap 22% low and 29% (27 cases). Over amorphous materials of all sorts, they were 1% high and 2% for 50 bond lengths, and 1% high and 13% for 53 coordination numbers. Between like materials the Tauc gap did no better than predicting no change. There were too few cases to judge dielectric constant κ. No formation energy or thermal conductivity was compared. The check didn't have our DFT code's relaxation, spectra and levels, so the errors with those are untested.", "properties": {"density": {"bar": "met", "least_change_taken_as_resolved": "10%"}, "Young's modulus": {"bar": "missed, with an error in a change of 20%, against a bar of 13% and 44% for predicting no change", "least_change_taken_as_resolved": "22%"}, "refractive index": {"bar": "missed, with an error in a change of 11%, against a bar of 3.5% and 22% for predicting no change", "least_change_taken_as_resolved": "13%"}, "mean bond length": {"bar": "missed, with an error in a change of 2.7% among films, against a bar of 2% and 22% for predicting no change", "least_change_taken_as_resolved": "4%"}, "mean coordination number": {"bar": "missed, with an error in a change of 13% (15% among films), against a bar of 10% and 69% for predicting no change", "least_change_taken_as_resolved": "17%"}}, "failed": {"Tauc gap, between like materials": "an error in a change of 29%, against a bar of 9% and 24% for predicting no change"}}, "atoms_in_the_cell": {"Ge": 40, "Sb": 26, "Se": 20, "Te": 14}, "density_g_per_cm3": 5.439, "youngs_modulus_gpa": null, "mean_coordination": 3.1, "mean_bond_length_angstrom": 2.639, "formation_energy_ev_per_atom": 0.036, "refractive_index": 4.703, "tauc_gap_ev": null, "bulk_modulus_gpa": null, "shear_modulus_gpa": null, "hse06_gap_between_levels_at_gamma_ev": 0.453, "failures": ["It gave no response to a field. As VASP had left it, its gap in r²SCAN is under 0.25 eV, which is too narrow for a finite field."], "structure_from_the_learned_potential": {"cubic_cell_side_angstrom": 14.193, "positions_angstrom": {"Ge": [[13.54, 13.518, 0.641], [10.987, 8.945, 5.613], [5.447, 12.837, 13.647], [1.448, 4.368, 3.65], [10.928, 11.407, 5.285], [5.168, 0.557, 8.674], [2.797, 8.257, 8.148], [3.396, 5.134, 10.067], [2.411, 11.801, 7.554], [5.84, 4.539, 10.208], [8.565, 6.741, 13.892], [11.824, 1.138, 1.032], [4.618, 1.582, 1.529], [0.396, 9.986, 4.865], [1.842, 6.52, 4.72], [6.447, 6.82, 12.494], [4.718, 8.668, 12.856], [2.514, 9.094, 1.526], [10.824, 7.497, 3.596], [10.938, 8.665, 10.872], [3.224, 10.183, 11.274], [7.197, 1.795, 7.813], [12.629, 11.702, 7.041], [11.909, 12.21, 3.209], [2.738, 1.356, 12.074], [5.47, 12.738, 10.073], [0.855, 8.24, 3.207], [4.698, 9.76, 2.487], [5.903, 8.227, 3.989], [7.876, 5.617, 4.982], [11.431, 5.154, 4.324], [4.328, 6.603, 5.058], [13.215, 9.258, 6.862], [13.253, 3.819, 3.282], [3.218, 12.711, 0.82], [11.1, 6.179, 10.684], [10.576, 5.123, 0.843], [13.23, 1.629, 4.373], [5.785, 12.614, 5.867], [8.877, 12.848, 5.331]], "Sb": [[13.235, 2.262, 6.979], [0.734, 6.674, 7.152], [7.068, 0.656, 4.846], [10.687, 1.043, 7.527], [0.755, 10.603, 9.769], [11.033, 0.538, 3.49], [1.413, 0.38, 4.102], [11.117, 13.105, 12.142], [9.871, 5.012, 8.572], [6.775, 9.712, 5.984], [11.733, 13.077, 9.137], [9.38, 3.477, 4.412], [5.536, 4.243, 4.775], [11.539, 11.547, 0.631], [6.335, 13.806, 2.234], [9.614, 10.099, 9.008], [8.958, 7.977, 7.06], [7.435, 9.726, 10.916], [0.093, 3.655, 10.18], [10.519, 2.526, 9.986], [0.344, 13.549, 9.705], [9.637, 0.924, 13.681], [12.247, 4.983, 6.864], [8.066, 7.13, 2.77], [4.971, 4.241, 1.838], [1.983, 4.168, 8.03]], "Se": [[12.778, 3.4, 0.931], [2.52, 2.638, 4.89], [0.375, 13.183, 6.744], [5.978, 3.931, 7.724], [3.707, 12.641, 11.751], [2.19, 0.74, 1.376], [2.756, 7.407, 10.483], [7.931, 10.991, 4.008], [9.93, 4.981, 12.515], [7.148, 6.637, 10.191], [3.589, 1.921, 9.799], [5.651, 4.613, 12.791], [3.817, 13.851, 6.845], [3.174, 7.405, 0.013], [2.686, 10.269, 5.618], [9.233, 12.919, 0.878], [2.382, 4.507, 1.502], [4.808, 7.088, 7.349], [0.084, 11.884, 3.355], [1.71, 10.925, 0.165]], "Te": [[6.226, 10.043, 0.424], [4.877, 10.361, 9.06], [9.519, 9.147, 13.038], [8.623, 3.322, 1.665], [12.828, 7.875, 1.855], [7.852, 12.598, 7.774], [13.564, 0.294, 12.307], [13.657, 6.324, 10.747], [4.144, 12.23, 3.321], [7.778, 2.102, 10.472], [7.632, 12.546, 11.538], [5.237, 1.42, 13.176], [2.129, 4.068, 12.188], [13.122, 9.759, 11.844]]}}, "structure_relaxed_by_dft": {"cubic_cell_side_angstrom": 14.23, "positions_angstrom": {"Ge": [[13.616, 13.66, 0.658], [10.966, 8.94, 5.616], [5.328, 12.855, 13.585], [1.46, 4.385, 3.652], [10.89, 11.428, 5.241], [5.195, 0.593, 8.734], [2.676, 8.454, 8.132], [3.276, 5.365, 10.052], [2.482, 11.775, 7.588], [5.681, 4.858, 10.163], [8.613, 6.801, 13.928], [11.844, 1.16, 1.08], [4.6, 1.531, 1.676], [0.429, 9.994, 4.904], [1.818, 6.531, 4.752], [6.473, 6.83, 12.564], [4.789, 8.742, 12.918], [2.542, 9.06, 1.553], [10.821, 7.482, 3.59], [10.976, 8.682, 10.796], [3.176, 10.209, 11.309], [7.252, 1.843, 7.89], [12.58, 11.66, 7.037], [11.983, 12.27, 3.218], [2.843, 1.438, 12.137], [5.415, 12.801, 10.111], [0.858, 8.245, 3.235], [4.722, 9.741, 2.52], [5.869, 8.102, 3.956], [7.886, 5.608, 5.198], [11.481, 5.175, 4.4], [4.268, 6.609, 5.115], [13.189, 9.249, 6.879], [13.31, 3.838, 3.297], [3.149, 12.726, 0.788], [11.068, 6.177, 10.699], [10.741, 5.185, 0.838], [13.327, 1.634, 4.357], [5.754, 12.702, 5.828], [8.818, 12.793, 5.208]], "Sb": [[13.318, 2.242, 6.969], [0.72, 6.726, 7.172], [7.099, 0.652, 4.739], [10.758, 1.091, 7.445], [0.665, 10.602, 9.732], [11.084, 0.568, 3.555], [1.517, 0.442, 4.177], [11.372, 13.242, 12.204], [9.9, 4.889, 8.639], [6.763, 9.645, 5.917], [11.7, 13.108, 9.138], [9.444, 3.467, 4.487], [5.545, 4.26, 4.856], [11.676, 11.611, 0.627], [6.327, 13.716, 2.276], [9.597, 10.148, 8.96], [8.915, 7.943, 7.052], [7.452, 9.801, 10.889], [0.139, 3.59, 10.15], [10.646, 2.429, 9.976], [0.31, 13.571, 9.591], [9.694, 0.89, 13.716], [12.314, 5.003, 6.951], [8.045, 6.838, 2.817], [5.014, 4.208, 1.905], [2.017, 4.238, 8.031]], "Se": [[12.82, 3.441, 0.924], [2.595, 2.689, 4.93], [0.293, 13.123, 6.809], [6.024, 4.011, 7.906], [3.584, 12.736, 11.684], [2.132, 0.748, 1.515], [2.536, 7.567, 10.471], [7.927, 10.896, 3.907], [9.923, 5.0, 12.571], [7.163, 6.793, 10.248], [3.684, 2.006, 9.885], [5.729, 4.554, 12.626], [3.805, 13.919, 6.89], [3.278, 7.397, 0.038], [2.735, 10.258, 5.614], [9.286, 12.862, 0.747], [2.45, 4.503, 1.507], [4.678, 7.185, 7.408], [0.11, 11.906, 3.43], [1.692, 10.863, 0.182]], "Te": [[6.334, 9.993, 0.531], [4.85, 10.434, 9.066], [9.545, 9.18, 12.966], [8.725, 3.509, 1.706], [12.872, 7.879, 1.858], [7.858, 12.608, 7.677], [13.795, 0.382, 12.371], [13.629, 6.246, 10.73], [4.08, 12.215, 3.289], [7.959, 1.876, 10.482], [7.591, 12.609, 11.563], [5.299, 1.382, 13.356], [2.113, 4.133, 12.192], [13.195, 9.702, 11.834]]}}, "structure_as_vasp_had_left_it": {"cubic_cell_side_angstrom": 14.238, "positions_angstrom": {"Ge": [[13.644, 13.67, 0.662], [10.968, 8.948, 5.629], [5.349, 12.855, 13.593], [1.474, 4.382, 3.645], [10.898, 11.44, 5.252], [5.193, 0.593, 8.734], [2.671, 8.462, 8.138], [3.271, 5.36, 10.056], [2.479, 11.766, 7.598], [5.677, 4.836, 10.172], [8.6, 6.795, 13.941], [11.863, 1.161, 1.073], [4.617, 1.527, 1.681], [0.423, 9.996, 4.907], [1.825, 6.533, 4.743], [6.462, 6.831, 12.57], [4.778, 8.745, 12.919], [2.537, 9.073, 1.55], [10.831, 7.492, 3.598], [10.976, 8.688, 10.82], [3.16, 10.229, 11.33], [7.245, 1.848, 7.875], [12.595, 11.662, 7.047], [11.989, 12.273, 3.217], [2.856, 1.434, 12.161], [5.421, 12.81, 10.117], [0.853, 8.251, 3.231], [4.721, 9.751, 2.517], [5.88, 8.117, 3.952], [7.906, 5.623, 5.186], [11.492, 5.178, 4.397], [4.278, 6.622, 5.115], [13.196, 9.243, 6.891], [13.327, 3.84, 3.298], [3.157, 12.739, 0.786], [11.07, 6.18, 10.716], [10.736, 5.174, 0.854], [13.34, 1.633, 4.361], [5.76, 12.709, 5.827], [8.831, 12.821, 5.217]], "Sb": [[13.323, 2.245, 6.979], [0.721, 6.723, 7.166], [7.098, 0.67, 4.74], [10.746, 1.097, 7.434], [0.661, 10.612, 9.743], [11.09, 0.569, 3.551], [1.527, 0.436, 4.186], [11.398, 13.249, 12.205], [9.889, 4.898, 8.648], [6.766, 9.664, 5.923], [11.7, 13.122, 9.14], [9.454, 3.461, 4.494], [5.561, 4.27, 4.867], [11.689, 11.618, 0.617], [6.347, 13.71, 2.275], [9.606, 10.155, 8.974], [8.914, 7.94, 7.062], [7.453, 9.797, 10.904], [0.121, 3.585, 10.156], [10.643, 2.428, 9.981], [0.311, 13.59, 9.59], [9.712, 0.903, 13.705], [12.315, 5.014, 6.958], [8.073, 6.868, 2.803], [5.031, 4.21, 1.901], [2.008, 4.227, 8.029]], "Se": [[12.832, 3.45, 0.921], [2.612, 2.689, 4.931], [0.299, 13.131, 6.813], [5.988, 4.005, 7.889], [3.585, 12.755, 11.69], [2.136, 0.75, 1.516], [2.541, 7.567, 10.479], [7.936, 10.92, 3.912], [9.925, 4.992, 12.587], [7.157, 6.784, 10.253], [3.67, 1.999, 9.894], [5.71, 4.556, 12.651], [3.803, 13.916, 6.893], [3.267, 7.403, 0.038], [2.734, 10.256, 5.614], [9.298, 12.882, 0.737], [2.461, 4.495, 1.496], [4.684, 7.202, 7.411], [0.113, 11.912, 3.433], [1.688, 10.879, 0.177]], "Te": [[6.336, 9.998, 0.526], [4.859, 10.434, 9.085], [9.552, 9.179, 12.999], [8.722, 3.477, 1.71], [12.871, 7.887, 1.85], [7.866, 12.621, 7.688], [13.824, 0.391, 12.379], [13.635, 6.252, 10.738], [4.082, 12.226, 3.296], [7.945, 1.892, 10.476], [7.601, 12.616, 11.57], [5.328, 1.382, 13.367], [2.098, 4.131, 12.201], [13.206, 9.698, 11.853]]}}, "notes_on_the_results": {"why_null": "Values of tauc_gap_ev that aren't known to be sound are left out. Values of youngs_modulus_gpa, bulk_modulus_gpa and shear_modulus_gpa that aren't known to be sound are left out."}, "run_times": ["melt and quench on a learned NEP in LAMMPS, and an anneal on PET-MAD-S 1.6, 6 runs (100 atoms): 1,154 to 1,196 s each on 4 vCPUs (AMD EPYC).", "r²SCAN+rVV10 relaxation in our DFT code, 6 runs (100 atoms): 107 to 168 s each on 8 vCPUs (AMD EPYC).", "r²SCAN optical spectrum and HSE06 levels in our DFT code, 6 runs (100 atoms): 106 to 250 s each on 16 vCPUs (AMD EPYC)."]}